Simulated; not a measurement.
{"formula": "PbTiO3", "space_group": "Cc", "property": "refractive index and optical absorption", "method": {"name": "r²SCAN by independent particles, moved to HSE06's gap, without excitons, local fields, phonons or spin–orbit coupling", "program": "dft", "known_error": "In our tests on 54 crystals with direct gaps over 1.2 eV, it missed the refractive index measured below the gap by 3% on average, while Abbe numbers were about a quarter too high, and absorption near the edge was often only half the measured."}, "notes": ["If p, d or f levels of Pb form a band edge, spin–orbit coupling mixes them, which can shrink the spread between polarisations.", "The onsets share the error of HSE06's gap. In our tests on 25 oxides of early transition metals to which it gave 2 to 4 eV, HSE06 missed the measured gap, mostly an edge of absorption, by 0.4 eV on average, and was usually too wide.", "The remaining notes are on the crystal's structure and ground state.", "The gap in r²SCAN is typically 20 to 30% too narrow, by our tests.", "With spin–orbit coupling a gap in r²SCAN is usually too narrow, so it needn't be nearer the real one than the gap without."], "caution": "Some of these results are doubtful; see the notes after them.", "values": {"refractive_index_at_long_wavelengths": 2.31, "electronic_permittivity": 5.34, "refractive_index_at_589_nm": 2.42, "refractive_index_at_589_nm_by_polarisation": {"at 9° from a": 2.32, "along b": 2.46, "nearly perpendicular to the ab plane": 2.48}, "birefringence_at_long_wavelengths": 0.132, "birefringence_at_589_nm": 0.156, "abbe_number": 16, "onset_of_direct_absorption_at_1_per_μm_eV": 3.69, "onset_above_band_gap_eV": 0.08, "onset_of_direct_absorption_at_10_per_μm_eV": 3.98, "direct_absorption_at_589_nm_per_μm": 0, "efficiency_of_an_ideal_solar_cell_0.5_μm_thick_by_direct_absorption_percent": 0.6}, "measured": ["Measured on PbTiO3 (P4mm): electronic permittivity 7 (300 K).", "Measured on PbTiO3 (tetragonal, P4mm): refractive index 2.75 (at 589 nm).", "Measured on PbTiO3 (tetragonal, P4mm): refractive index 2.5715 (in the basal plane, 293 K).", "Measured on PbTiO3 (P4mm): refractive index 2.668 (ceramic, at 633 nm, 300 K, ellipsometry).", "Measured on PbTiO3 (P4mm): refractive index 2.6676 (at 632.8 nm, in the basal plane, 298 K).", "Measured on PbTiO3 (P4mm): refractive index 2.5637 (at 1152 nm, in the basal plane, 298 K)."], "structure": {"cell": {"a": 9.606, "b": 10.926, "c": 7.23, "beta": 128.17}, "sites": [["Pb", "4a", 0, 0.0277, 0], ["Pb", "4a", 0.2241, 0.2384, 0.4698], ["Ti", "4a", 0.1277, 0.4715, 0.9655], ["Ti", "4a", 0.4093, 0.2372, 0.0218], ["O", "4a", 0.0269, 0.3764, 0.4415], ["O", "4a", 0.1918, 0.4467, 0.2792], ["O", "4a", 0.1911, 0.1938, 0.776], ["O", "4a", 0.357, 0.3878, 0.1123], ["O", "4a", 0.4306, 0.3526, 0.8063], ["O", "4a", 0.457, 0.1341, 0.2714]], "relaxed_in": "r²SCAN", "starting_structure": "a calculated one from the Alexandria database"}, "ground_state": {"method": "r²SCAN", "program": "dft", "energy_above_hull_meV_per_atom": 85, "magnetic_order": "none"}, "notes_on_the_results": {"notes": ["Every transition is moved up by 0.62 eV, which makes the least direct gap 3.67 eV, as in HSE06. The band gap in HSE06 is 3.61 eV, and without phonons nothing is absorbed between the two.", "The transition across r²SCAN's least direct gap, at Γ, is allowed: its Kane energy 2|p|²/m is 1.08 eV, as a mean over polarisations. That is summed over the 2 transitions within about 0.03 eV of the lowest.", "Some polarisation reaches 1 per μm at 3.67 eV, and at 3.80 eV all of them do, a spread of 0.14 eV. The first polarisation lies along b and the last at 11° from a, 90° apart.", "Up to 11 eV, the mean ε₂, smoothed by 0.1 eV, has peaks of 8.1 at 5.4 eV and 6.9 at 7.6 eV.", "Spin–orbit coupling, which is left out, narrows the least direct gap by 0.15 eV, and may move the onsets by as much.", "The remaining notes are on the crystal's structure and ground state.", "The crystal lies 85 meV per atom above another structure of this formula, a measured one (COD 2107521) in space group P4mm."]}, "run_times": {"this_property": ["HSE06 single point with band energies (20 atoms, 36 k-points, bands at 7 k-points): 56 s on 16 vCPUs (Intel Xeon).", "r²SCAN single point with independent-particle optics (20 atoms, 60 k-points, 171 bands, k·p interpolation between the k-points): 3.3 min on 4 vCPUs (Intel Xeon).", "r²SCAN single point with independent-particle optics (20 atoms, 60 k-points, 1 k-point for the optics, 53 empty bands): 92 s on 4 vCPUs (Intel Xeon).", "Together these used 34 vCPU-minutes."]}}